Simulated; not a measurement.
{"formula": "CsNa2WBr8", "space_group": "P-1", "property": "band gap", "method": {"name": "HSE06, without phonons or spin–orbit coupling", "program": "dft", "known_error": "In our one test on a magnet of a 4d or 5d metal HSE06's gap was about 2 eV wider than the measured one, and in 44 magnetic insulators of 3d metals it missed by 0.7 eV on average."}, "notes": ["The least direct gap is taken within one spin.", "HSE06's band edges were sought on its k-mesh, at points where the ground state's bands lie at or near their edges, and where its own levels pointed to a narrower gap. So a place that symmetry doesn't fix is usually taken from those bands, and is only rough.", "Spin–orbit coupling, which is left out, may change this gap.", "An atomic sphere holds only a third to three quarters of a 4d or 5d ion's spin.", "Coordinates of k are in the reciprocal axes of the conventional cell.", "The remaining notes are on the crystal's structure and ground state.", "The magnetic orders were compared without spin–orbit coupling, which is strong on W, and can change which is lowest.", "r²SCAN+U+rVV10 can choose the wrong magnetic order, or give one to a crystal that really has none."], "caution": "The crystal's structure or ground state is in some doubt; see the notes after the results.", "values": {"band_gap_eV": 1.17, "gap_type": "indirect", "valence_top_at": "near k = (−0.22, 0.5, 0.2)", "conduction_bottom_at": "zone-boundary point k = (−0.5, 0.5, 0.5)", "least_direct_gap_eV": 1.29, "least_direct_gap_at": "zone-boundary point k = (0, 0.5, 0.5)", "band_gap_with_spin_orbit_eV": null, "sizes_of_the_largest_moments_within_atomic_spheres_μB": {"W": 0.67}}, "structure": {"cell": {"a": 6.095, "b": 7.909, "c": 9.854, "alpha": 63.36, "beta": 82.42, "gamma": 94.82}, "sites": [["Cs", "1a", 0, 0, 0], ["Na", "2i", 0.3754, 0.4279, 0.2054], ["W", "1g", 0, 0.5, 0.5], ["Br", "2i", 0.1273, 0.5162, 0.7321], ["Br", "2i", 0.1716, 0.2016, 0.5473], ["Br", "2i", 0.3463, 0.7077, 0.3329], ["Br", "2i", 0.5157, 0.2141, 0.0661]], "relaxed_in": "r²SCAN+U+rVV10 (U = 3 eV on W)", "starting_structure": "a calculated one from the Alexandria database"}, "ground_state": {"method": "r²SCAN+U+rVV10", "program": "dft", "energy_above_hull_meV_per_atom": 111, "band_gap_eV": 0.75, "band_gap_with_spin_orbit_eV": 0.67, "magnetic_order": "ferromagnetic", "kind_of_order_is_decided_in_this_method": false}, "notes_on_the_results": {"notes": ["Both edges belong to the majority spin.", "HSE06 with spin–orbit coupling isn't set up here for magnets. The change that the coupling makes in r²SCAN+U+rVV10 would leave a gap of 1.09 eV, but what it does to this partly filled shell there needn't hold in HSE06.", "The remaining notes are on the crystal's structure and ground state.", "The crystal's relaxation moved far from the starting structure.", "The magnetic order is undecided, since the lowest states are too close to rank with confidence.", "The gap in r²SCAN+U+rVV10 may be too narrow, but a U on Mo or W can also open a gap in a crystal that is really a metal."]}, "run_times": {"this_property": ["HSE06 single point with band energies, 2 runs (12 atoms, 24 k-points, bands at 8 k-points, spin-polarised): 64 to 91 s each on 16 vCPUs (Intel Xeon).", "PBEsol+U single point, 2 runs (12 atoms, 8 k-points, spin-polarised): 10 to 11 s each on 4 vCPUs (Intel Xeon).", "PBEsol+U search for the lowest filling of the orbitals (12 atoms, 8 k-points, spin-polarised, light settings): 1.8 min on 4 vCPUs (Intel Xeon).", "Together these used 50 vCPU-minutes."]}}